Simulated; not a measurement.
{"formula": "CsGaBr4", "space_group": "Pnma", "property": "lattice thermal conductivity", "of": {"temperature_K": 300}, "method": {"name": "harmonic phonons by finite displacements in r²SCAN+rVV10", "program": "Our DFT code for the forces and phonopy 4.13 for the interpolation, with our own scripts for the force constants and sums", "known_error": "In our tests of r²SCAN, 11 of 136 crystals with a measured structure had an imaginary mode, and in 7 crystals whose lowest mode was at 20i to 73i cm⁻¹, VASP's lay within 9 cm⁻¹ of it."}, "notes": ["The remaining notes are on the crystal's structure and ground state.", "The gap of a halide in r²SCAN+rVV10 is typically 25 to 35% too narrow, by our tests."], "caution": "Some of these results are doubtful; see the notes after them.", "structure": {"cell": {"a": 12.1, "b": 7.414, "c": 9.825}, "sites": [["Cs", "4c", 0.1807, 0.25, 0.1742], ["Ga", "4c", 0.0731, 0.25, 0.6922], ["Br", "4c", 0.2302, 0.25, 0.5551], ["Br", "4c", 0.4088, 0.25, 0.9302], ["Br", "8d", 0.0824, -0.0018, 0.8352]], "relaxed_in": "r²SCAN+rVV10", "starting_structure": "a calculated one from the Materials Project"}, "values": {"conductivity_W_per_m_K": null}, "ground_state": {"method": "r²SCAN+rVV10", "program": "our DFT code", "energy_above_hull_meV_per_atom": 10, "magnetic_order": "none"}, "notes_on_the_results": {"notes": ["No conductivity was calculated, since the Boltzmann equation needs every phonon to be real.", "There are imaginary modes at 4 of the 8 wavevectors that were calculated. The lowest calculated mode is 13i cm⁻¹ at Γ. It has 80% of its kinetic energy on Br and 19% on Cs. Br moves furthest. So the crystal would probably distort at 0 K, unless zero-point motion prevents it. Heat can make such a structure stable, which harmonic phonons can't show.", "The remaining notes are on the crystal's structure and ground state.", "The crystal lies 10 meV per atom above another structure of this formula, one built by analogy with a form of CsFeI₄, in space group P2_1/c."]}, "run_times": {"this_property": ["Our DFT code, r²SCAN+rVV10 single point (24 atoms, 16 k-points): 36 s on 4 vCPUs (AMD EPYC).", "Our DFT code, r²SCAN+rVV10 single point, 92 runs: from 11 s (24 atoms, 16 k-points) to 28 s (48 atoms, 8 k-points) on 16 vCPUs (AMD EPYC), summing to 30 min.", "Our DFT code, r²SCAN DFPT permittivity and Born charges with their ground state (24 atoms, 12 k-points, further k-points of its own for the field's response): 63 s on 16 vCPUs (AMD EPYC).", "phonopy, phonon spectrum and thermal properties from given force constants (24 atoms): 9 s on 4 vCPUs (Intel Xeon).", "phonopy, phonon density of states from given force constants (24 atoms): 2 s on 4 vCPUs (AMD EPYC).", "Together these used 8.5 vCPU-hours."]}}